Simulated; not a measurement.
{"material": "P-3m1 Sc₂C(0001) on I4/mcm Pt₃Ge(101)", "family": "joints between two conductors", "design": {"substrate": "Pt3Ge", "film": "Sc2C", "fit": 1}, "method": "One abrupt interface between two stoichiometric slabs in vacuum, at 0 K, with the film strained to the substrate. Indices are on the axes of each space group's standard setting. Each crystal was relaxed beforehand in r²SCAN+rVV10 in VASP. The learned potential PET-MAD ranked its faces and endings, and with D3 chose the arrangement, and but for magnetic metals and some other magnets set the film's thinning and inner displacements and each slab's far face, which DFT holds as they are. r²SCAN+rVV10 in our DFT code (PAW, 480 eV, dipole correction) relaxed up to 6 Å on each side of the interface, and the same atoms of each slab alone, for up to three pairs of endings. The values are those of the pair with the highest work of separation less the cost of its two cuts, which is the potential's less what the bare slabs gain in DFT.", "check_against_measurements": {"summary": "The works were compared with published values for 30 pairs. The 6 pairs of solid elements, whose values rest on estimated surface energies, were 0.27 J/m² off (root mean square), but the 24 of a metal on a carbide, nitride or boride, mostly measured as liquid drops and then raised by 28% (the median by which the solid metals' calculated surface energies exceed their liquids' measured surface tensions), were 1.3 J/m² too high on average, and their differences hardly beat predicting none (1.15 against 1.26 J/m²). The work functions of 41 faces, nearly all of elements, were 0.31 eV off, and 0.11 eV too low on average. Works between other compounds, and the distance, are unchecked. About a fifth of the library was added after this comparison: most of its magnets, ordered alloys and semimetals, every crystal of over 24 atoms, and those with Pr, Nd or a noble gas.", "properties": {"work of separation": {"bar": "missed, with an error in a change of 1.18 J/m², against a bar of 0.45 and 1.44 for predicting no change", "least_change_taken_as_resolved": "1.45 J/m²"}, "contact potential": {"bar": "missed, with an error in a change of 0.41 eV, against a bar of 0.30 and 0.82 for predicting no change", "least_change_taken_as_resolved": "0.45 eV"}}}, "warnings": ["Nothing tests how far the two crystals would react in time, or whether this interface could be grown. Other faces, endings or oxygen contents can give very different values."], "caution": "Some of these results are doubtful; see the notes after them.", "substrate": {"formula": "Pt3Ge", "space_group": "I4/mcm", "lattice_lengths_A": [5.519, 5.519, 7.98], "face": "(101)", "cells_in_the_ending": 1, "outer_planes_before_relaxing": "Pt₂Ge, Pt at 0.5 Å, Pt₂Ge at 2.4 Å, Pt at 2.8 Å", "on_the_relaxed_bare_face": "each element's outermost atom lies at a depth of 0.0 Å for Ge and 0.1 Å for Pt", "bare_work_function_eV": 5.41}, "film": {"formula": "Sc2C", "space_group": "P-3m1", "lattice_lengths_A": [3.322, 3.322, 5.645], "face": "(0001)", "cells_in_the_ending": 1, "outer_planes_before_relaxing": "Sc, C at 1.2 Å, Sc at 2.5 Å", "on_the_relaxed_bare_face": "each element's outermost atom lies at a depth of 0.0 Å for Sc and 1.2 Å for C", "note": "The lattice lengths are the unstrained crystal's, and the bare levels the strained film's.", "bare_work_function_eV": 4.42}, "fit": "3 cells of Sc₂C(0001) on 1 of Pt₃Ge(101), with [01-10] along [010], in 26.8 Å² and 51 atoms; the film is strained by −2.6% and −4.1% in the plane and +0.7% along its normal", "values": {"work_of_separation_J_per_m2": 4.67, "shortest_distance_across_A": 2.62, "contact_potential_eV": -0.99}, "standard_errors": {}, "definitions": {"work_of_separation_J_per_m2": "The energy to part the interface into two relaxed slabs, with the film still strained.", "shortest_distance_across_A": "The shortest distance between an atom of the substrate and one of the film.", "contact_potential_eV": "The film's work function less the substrate's, on the bare faces that join."}, "search": ["the learned potential PET-MAD, with D3's dispersion, relaxed 32 placings, and has a work of separation of 4.84 J/m² for this one", "Pt₃Ge ends, before relaxing and in one cell of its face, in Pt₂Ge, Pt at 0.5 Å, Pt₂Ge at 2.4 Å, Pt at 2.8 Å", "Sc₂C ends, before relaxing and in one cell of its face, in Sc, C at 1.2 Å, Sc at 2.5 Å"], "other_endings": [], "bonding": "shortest distance across 2.62 Å (Sc–Pt, the film's atom first); contacts within 1.17 times their covalent radii and 0.7 Å of both atoms' shortest: Sc–Pt 33.6 per nm² at 2.62–3.22 Å, Sc–Ge 11.2 per nm² at 3.20–3.22 Å", "structure": {"cell_A": [[5.519, 0.0, 0.0], [2.759, 4.851, 0.0], [0.0, 0.0, 40.96]], "symbols": "Pt Pt Ge Pt Pt Pt Ge Pt Pt Pt Ge Pt Pt Pt Ge Pt Pt Pt Ge Pt Pt Pt Ge Pt Sc C Sc Sc C Sc Sc C Sc Sc C Sc Sc C Sc Sc C Sc Sc C Sc Sc C Sc Sc C Sc", "substrate_atoms": 24, "positions_from_the_learned_potential_A": [[1.71, 0.77, 6.83], [2.57, 3.59, 7.01], [5.64, 3.52, 6.7], [4.37, 1.44, 7.07], [6.44, 2.44, 8.92], [2.82, 0.33, 9.29], [5.34, 0.24, 9.04], [3.8, 2.97, 9.47], [7.24, 4.01, 11.19], [5.52, 1.78, 11.45], [2.76, 1.78, 11.45], [4.46, 4.39, 11.72], [3.82, 0.74, 13.46], [2.83, 3.36, 13.67], [5.4, 3.38, 13.79], [0.99, 1.19, 13.99], [4.45, 2.14, 15.86], [5.4, 4.84, 15.91], [0.21, 0.1, 16.25], [1.79, 2.85, 16.13], [4.08, 3.73, 18.36], [6.0, 1.67, 18.35], [2.88, 1.67, 18.13], [6.78, 4.44, 18.43], [2.44, 3.26, 34.26], [4.29, 3.25, 33.04], [3.37, 1.64, 31.76], [2.44, 3.29, 28.72], [4.29, 3.29, 27.46], [3.37, 1.67, 26.21], [3.79, 3.27, 23.16], [5.63, 3.27, 21.96], [4.71, 1.65, 20.65], [5.2, 1.64, 34.26], [1.53, 1.64, 33.04], [0.61, 0.02, 31.76], [5.2, 1.67, 28.72], [1.53, 1.67, 27.46], [0.61, 0.05, 26.21], [1.03, 1.65, 23.16], [2.88, 1.65, 21.93], [1.97, 0.04, 20.64], [2.44, 0.02, 34.26], [4.29, 0.02, 33.04], [6.13, 3.26, 31.76], [2.44, 0.05, 28.72], [4.29, 0.05, 27.46], [6.13, 3.29, 26.21], [3.79, 0.03, 23.16], [0.12, 0.03, 21.96], [1.97, 3.27, 20.65]], "relaxed_positions_A": [[1.71, 0.77, 6.83], [2.57, 3.59, 7.01], [5.64, 3.52, 6.7], [4.37, 1.44, 7.07], [6.44, 2.44, 8.92], [2.82, 0.33, 9.29], [5.34, 0.24, 9.04], [3.8, 2.97, 9.47], [7.24, 4.01, 11.19], [5.52, 1.78, 11.45], [2.76, 1.78, 11.45], [4.46, 4.39, 11.72], [3.82, 0.74, 13.46], [2.83, 3.35, 13.68], [5.46, 3.36, 13.73], [1.01, 1.16, 13.98], [4.51, 2.19, 15.82], [5.43, 4.88, 15.93], [0.22, 0.09, 16.21], [1.79, 2.83, 16.13], [4.08, 3.73, 18.39], [5.99, 1.67, 18.38], [2.9, 1.64, 18.09], [6.78, 4.4, 18.47], [1.92, 3.22, 34.35], [3.77, 3.22, 33.13], [2.85, 1.6, 31.85], [1.92, 3.25, 28.81], [3.77, 3.25, 27.55], [2.85, 1.63, 26.3], [3.81, 3.25, 23.22], [5.65, 3.25, 22.0], [4.72, 1.62, 20.71], [4.68, 1.6, 34.35], [1.01, 1.6, 33.13], [0.09, -0.02, 31.85], [4.68, 1.63, 28.81], [1.01, 1.63, 27.55], [0.09, 0.01, 26.3], [1.04, 1.63, 23.22], [2.89, 1.63, 21.98], [1.97, 0.01, 20.7], [1.92, -0.01, 34.35], [3.77, -0.02, 33.13], [5.61, 3.22, 31.85], [1.92, 0.02, 28.81], [3.77, 0.01, 27.55], [5.61, 3.25, 26.3], [3.8, 0.01, 23.22], [0.13, 0.02, 22.01], [1.98, 3.25, 20.72]], "largest_force_eV_per_A": 0.013}, "notes_on_the_results": {"warnings": ["The joined cell has rearranged, moving an atom of Sc in Sc₂C by 1.9 Å, and another search could end elsewhere.", "Alone, the slab of Sc₂C has rearranged, moving an atom of Sc by 1.8 Å, much as in the joined cell. Its bare levels are that slab's, and the work is measured against it."]}, "run_times": ["structure search with the learned potential PET-MAD and D3 (51 atoms): 102 s on 16 vCPUs (AMD EPYC).", "r²SCAN+rVV10 relaxation of a slab in our DFT code, 2 runs (24 to 51 atoms): 40 to 240 s each on 16 vCPUs (AMD EPYC, Intel Xeon).", "r²SCAN+rVV10 single point of a slab in our DFT code, 2 runs (24 to 51 atoms): 45 to 314 s each on 16 vCPUs (AMD EPYC, Intel Xeon).", "r²SCAN+rVV10 relaxation of a slab in our DFT code (27 atoms): 108 s on 16 vCPUs (AMD EPYC).", "r²SCAN+rVV10 single point of a slab in our DFT code (27 atoms): 123 s on 16 vCPUs (Intel Xeon)."]}